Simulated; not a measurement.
{"formula": "Ga5Ge", "space_group": "Cmmm", "property": "Bader charges", "method": {"name": "r²SCAN, with Bader's analysis of the density", "program": "our DFT code", "known_error": "In our tests on over 100 crystals, our DFT code's and VASP's mean charges of an element differed by 0.01 e in the median, and by about 0.3 e at most, in perchlorates, where our DFT code's match a calculation with all the electrons."}, "notes": ["A Bader charge is not an oxidation state: in a salt it's usually smaller, and in an alloy it also counts how the atoms share the space.", "Our own script averages the atoms' charges, and gives any maximum of the density on a bond between two like atoms of a non-metal or metalloid to those atoms.", "Electrons between the atoms, as in an electride, count as an atom's unless the density has a maximum there."], "values": {"mean_charges_e": {"Ga": 0.05, "Ge": -0.25}, "mean_basin_volumes_Å3": {"Ga": 17.7, "Ge": 20.1}}, "structure": {"cell": {"a": 4.646, "b": 11.866, "c": 3.939}, "sites": [["Ga", "2a", 0, 0, 0], ["Ga", "4i", 0, 0.3323, 0], ["Ga", "4j", 0, 0.1658, 0.5], ["Ge", "2c", 0.5, 0, 0.5]], "relaxed_in": "r²SCAN", "starting_structure": "a calculated one from the Alexandria database"}, "ground_state": {"method": "r²SCAN", "program": "our DFT code", "energy_above_hull_meV_per_atom": 202, "magnetic_order": "none"}, "run_times": {"this_property": ["Our DFT code, r²SCAN single point with Bader charges (6 atoms, 880 k-points): 22 s on 4 vCPUs (AMD EPYC)."]}}